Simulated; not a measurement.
{"series": "Monolayers of SnS's type, with X and S above, X and Te below", "what_changes": "the element X", "about": "These values are gathered from the members' own records, and the series may have further members that aren't given here. A pair of members is compared in the methods that have both. The methods disagree on it if two put it in opposite orders, each by more than any stated margin, and it's otherwise too close to tell if one is within that margin. Signs are counted likewise. A percentage is null where the mean size is within the margin. Agreement between methods doesn't show that they're right.", "quantities": [{"quantity": "the size of the polarisation along x, in pC/m", "methods_and_checks": ["Plane-wave PAW DFT in VASP, for free-standing layers with static nuclei, each in its method's own structure. Any values in HSE06 or the RPA are instead single points on the r²SCAN+rVV10 structures. Each layer's type of structure is assumed, and it may never have been made in that form. The layer has two puckered planes, in a rectangular cell of 4 atoms. Its polar shift is the metals' along x (armchair), against the chalcogens that they face across the layer. The barrier is the top of the path over the polar form, with that form's lattice held. A free lattice could instead turn its polar axis by way of the form with the shift along the diagonal, which lies far lower. Polarisations, energies and gaps weren't checked against measurements. r²SCAN+rVV10's polar displacements are 21% off those measured in bulk crystals."], "members": [{"member": "Ge₂STe (Ge and S above, Ge and Te below)", "note": "In r²SCAN+rVV10, r²SCAN, PBEsol and LDA another form lies lower. In PBEsol and LDA its energies are single points with 20×20 k-points, which is finer than in most cases. Its own record lists a doubt.", "r²SCAN+rVV10": 463.0, "r²SCAN": 490.0, "PBEsol": 355.0, "LDA": 359.0, "HSE06": 456.0}, {"member": "Pb₂STe (Pb and S above, Pb and Te below)", "note": "In r²SCAN+rVV10 another form lies lower. In LDA its energies are single points with 20×20 k-points, which is finer than in most cases.", "r²SCAN+rVV10": 181.0, "r²SCAN": 193.0, "PBEsol": 163.0, "LDA": 161.0, "HSE06": 179.0}, {"member": "Si₂STe (Si and S above, Si and Te below)", "note": "In r²SCAN+rVV10, r²SCAN, PBEsol and LDA another form lies lower. In PBEsol and LDA its energies are single points with 20×20 k-points, which is finer than in most cases. Its own record lists a doubt.", "r²SCAN": 576.0}, {"member": "Sn₂STe (Sn and S above, Sn and Te below)", "note": "In LDA its energies are single points with 20×20 k-points, which is finer than in most cases. Its own record lists a doubt.", "r²SCAN+rVV10": 336.0, "r²SCAN": 365.0, "PBEsol": 250.0, "LDA": 254.0, "HSE06": 332.0}], "agreement": {"margin": 2.0, "all methods": {"on_each_member's_sign": {"agree": 3, "disagree": 0}, "on_each_pair's_order": {"agree": 3, "disagree": 0}}, "r²SCAN+rVV10 against r²SCAN": {"on_each_member's_sign": {"agree": 3, "disagree": 0}, "on_each_pair's_order": {"agree": 3, "disagree": 0}, "mean_difference": -22.7, "mean_absolute_difference_as_percent_of_the_mean_size": 6.5, "mean_absolute_difference_in_changes_between_members_as_percent_of_their_mean_size": 5.7}, "PBEsol against r²SCAN": {"on_each_member's_sign": {"agree": 3, "disagree": 0}, "on_each_pair's_order": {"agree": 3, "disagree": 0}, "mean_difference": -93.3, "mean_absolute_difference_as_percent_of_the_mean_size": 26.7, "mean_absolute_difference_in_changes_between_members_as_percent_of_their_mean_size": 35.4}, "LDA against r²SCAN": {"on_each_member's_sign": {"agree": 3, "disagree": 0}, "on_each_pair's_order": {"agree": 3, "disagree": 0}, "mean_difference": -91.3, "mean_absolute_difference_as_percent_of_the_mean_size": 26.1, "mean_absolute_difference_in_changes_between_members_as_percent_of_their_mean_size": 33.3}, "HSE06 against r²SCAN": {"on_each_member's_sign": {"agree": 3, "disagree": 0}, "on_each_pair's_order": {"agree": 3, "disagree": 0}, "mean_difference": -27.0, "mean_absolute_difference_as_percent_of_the_mean_size": 7.7, "mean_absolute_difference_in_changes_between_members_as_percent_of_their_mean_size": 6.7}}}, {"quantity": "the barrier to uniform reversal with the lattice held, in meV per cell", "methods_and_checks": ["Plane-wave PAW DFT in VASP, for free-standing layers with static nuclei, each in its method's own structure. Any values in HSE06 or the RPA are instead single points on the r²SCAN+rVV10 structures. Each layer's type of structure is assumed, and it may never have been made in that form. The layer has two puckered planes, in a rectangular cell of 4 atoms. Its polar shift is the metals' along x (armchair), against the chalcogens that they face across the layer. The barrier is the top of the path over the polar form, with that form's lattice held. A free lattice could instead turn its polar axis by way of the form with the shift along the diagonal, which lies far lower. Polarisations, energies and gaps weren't checked against measurements. r²SCAN+rVV10's polar displacements are 21% off those measured in bulk crystals."], "members": [{"member": "Ge₂STe (Ge and S above, Ge and Te below)", "note": "In r²SCAN+rVV10, r²SCAN, PBEsol and LDA another form lies lower. In PBEsol and LDA its energies are single points with 20×20 k-points, which is finer than in most cases. Its own record lists a doubt.", "r²SCAN+rVV10": 397.83, "r²SCAN": 560.96, "PBEsol": 107.86, "LDA": 95.57, "HSE06": 401.21}, {"member": "Pb₂STe (Pb and S above, Pb and Te below)", "note": "In r²SCAN+rVV10 another form lies lower. In LDA its energies are single points with 20×20 k-points, which is finer than in most cases.", "r²SCAN+rVV10": 39.29, "r²SCAN": 52.29, "PBEsol": 23.07, "LDA": 18.1, "HSE06": 43.6}, {"member": "Si₂STe (Si and S above, Si and Te below)", "note": "In r²SCAN+rVV10, r²SCAN, PBEsol and LDA another form lies lower. In PBEsol and LDA its energies are single points with 20×20 k-points, which is finer than in most cases. Its own record lists a doubt.", "r²SCAN+rVV10": 540.69, "r²SCAN": 733.46, "PBEsol": 145.68, "LDA": 135.67, "HSE06": 611.7}, {"member": "Sn₂STe (Sn and S above, Sn and Te below)", "note": "In LDA its energies are single points with 20×20 k-points, which is finer than in most cases. Its own record lists a doubt.", "r²SCAN+rVV10": 183.79, "r²SCAN": 258.76, "PBEsol": 59.74, "LDA": 53.36, "HSE06": 186.68}], "agreement": {"margin": 0.5, "all methods": {"on_each_member's_sign": {"agree": 4, "disagree": 0}, "on_each_pair's_order": {"agree": 6, "disagree": 0}}, "r²SCAN against r²SCAN+rVV10": {"on_each_member's_sign": {"agree": 4, "disagree": 0}, "on_each_pair's_order": {"agree": 6, "disagree": 0}, "mean_difference": 111.0, "mean_absolute_difference_as_percent_of_the_mean_size": 38.2, "mean_absolute_difference_in_changes_between_members_as_percent_of_their_mean_size": 36.5}, "PBEsol against r²SCAN+rVV10": {"on_each_member's_sign": {"agree": 4, "disagree": 0}, "on_each_pair's_order": {"agree": 6, "disagree": 0}, "mean_difference": -206.0, "mean_absolute_difference_as_percent_of_the_mean_size": 71.0, "mean_absolute_difference_in_changes_between_members_as_percent_of_their_mean_size": 75.8}, "LDA against r²SCAN+rVV10": {"on_each_member's_sign": {"agree": 4, "disagree": 0}, "on_each_pair's_order": {"agree": 6, "disagree": 0}, "mean_difference": -215.0, "mean_absolute_difference_as_percent_of_the_mean_size": 73.9, "mean_absolute_difference_in_changes_between_members_as_percent_of_their_mean_size": 77.0}, "HSE06 against r²SCAN+rVV10": {"on_each_member's_sign": {"agree": 4, "disagree": 0}, "on_each_pair's_order": {"agree": 6, "disagree": 0}, "mean_difference": 20.4, "mean_absolute_difference_as_percent_of_the_mean_size": 7.0, "mean_absolute_difference_in_changes_between_members_as_percent_of_their_mean_size": 11.9}}}, {"quantity": "the energy with no polar shift over the polar form's, on that form's lattice, in meV per cell", "methods_and_checks": ["Plane-wave PAW DFT in VASP, for free-standing layers with static nuclei, each in its method's own structure. Any values in HSE06 or the RPA are instead single points on the r²SCAN+rVV10 structures. Each layer's type of structure is assumed, and it may never have been made in that form. The layer has two puckered planes, in a rectangular cell of 4 atoms. Its polar shift is the metals' along x (armchair), against the chalcogens that they face across the layer. The barrier is the top of the path over the polar form, with that form's lattice held. A free lattice could instead turn its polar axis by way of the form with the shift along the diagonal, which lies far lower. Polarisations, energies and gaps weren't checked against measurements. r²SCAN+rVV10's polar displacements are 21% off those measured in bulk crystals."], "members": [{"member": "Ge₂STe (Ge and S above, Ge and Te below)", "note": "In r²SCAN+rVV10, r²SCAN, PBEsol and LDA another form lies lower. In PBEsol and LDA its energies are single points with 20×20 k-points, which is finer than in most cases. Its own record lists a doubt.", "r²SCAN+rVV10": 496.58, "r²SCAN": 709.82, "PBEsol": 160.59, "LDA": 144.39, "HSE06": 494.91}, {"member": "Pb₂STe (Pb and S above, Pb and Te below)", "note": "In r²SCAN+rVV10 another form lies lower. In LDA its energies are single points with 20×20 k-points, which is finer than in most cases.", "r²SCAN+rVV10": 78.39, "r²SCAN": 102.97, "PBEsol": 47.73, "LDA": 37.12, "HSE06": 90.23}, {"member": "Si₂STe (Si and S above, Si and Te below)", "note": "In r²SCAN+rVV10, r²SCAN, PBEsol and LDA another form lies lower. In PBEsol and LDA its energies are single points with 20×20 k-points, which is finer than in most cases. Its own record lists a doubt.", "r²SCAN+rVV10": 752.08, "r²SCAN": 1025.09, "PBEsol": 216.03, "LDA": 199.74, "HSE06": 804.3}, {"member": "Sn₂STe (Sn and S above, Sn and Te below)", "note": "In LDA its energies are single points with 20×20 k-points, which is finer than in most cases. Its own record lists a doubt.", "r²SCAN+rVV10": 263.5, "r²SCAN": 352.15, "PBEsol": 102.32, "LDA": 89.57, "HSE06": 261.3}], "agreement": {"margin": 0.5, "all methods": {"on_each_member's_sign": {"agree": 4, "disagree": 0}, "on_each_pair's_order": {"agree": 6, "disagree": 0}}, "r²SCAN against r²SCAN+rVV10": {"on_each_member's_sign": {"agree": 4, "disagree": 0}, "on_each_pair's_order": {"agree": 6, "disagree": 0}, "mean_difference": 150.0, "mean_absolute_difference_as_percent_of_the_mean_size": 37.7, "mean_absolute_difference_in_changes_between_members_as_percent_of_their_mean_size": 38.6}, "PBEsol against r²SCAN+rVV10": {"on_each_member's_sign": {"agree": 4, "disagree": 0}, "on_each_pair's_order": {"agree": 6, "disagree": 0}, "mean_difference": -266.0, "mean_absolute_difference_as_percent_of_the_mean_size": 66.9, "mean_absolute_difference_in_changes_between_members_as_percent_of_their_mean_size": 75.0}, "LDA against r²SCAN+rVV10": {"on_each_member's_sign": {"agree": 4, "disagree": 0}, "on_each_pair's_order": {"agree": 6, "disagree": 0}, "mean_difference": -280.0, "mean_absolute_difference_as_percent_of_the_mean_size": 70.4, "mean_absolute_difference_in_changes_between_members_as_percent_of_their_mean_size": 75.9}, "HSE06 against r²SCAN+rVV10": {"on_each_member's_sign": {"agree": 4, "disagree": 0}, "on_each_pair's_order": {"agree": 6, "disagree": 0}, "mean_difference": 15.0, "mean_absolute_difference_as_percent_of_the_mean_size": 4.3, "mean_absolute_difference_in_changes_between_members_as_percent_of_their_mean_size": 7.8}}}, {"quantity": "the polar shift along x, in Å", "methods_and_checks": ["Plane-wave PAW DFT in VASP, for free-standing layers with static nuclei, each in its method's own structure. Any values in HSE06 or the RPA are instead single points on the r²SCAN+rVV10 structures. Each layer's type of structure is assumed, and it may never have been made in that form. The layer has two puckered planes, in a rectangular cell of 4 atoms. Its polar shift is the metals' along x (armchair), against the chalcogens that they face across the layer. The barrier is the top of the path over the polar form, with that form's lattice held. A free lattice could instead turn its polar axis by way of the form with the shift along the diagonal, which lies far lower. Polarisations, energies and gaps weren't checked against measurements. r²SCAN+rVV10's polar displacements are 21% off those measured in bulk crystals."], "members": [{"member": "Ge₂STe (Ge and S above, Ge and Te below)", "note": "In r²SCAN+rVV10, r²SCAN, PBEsol and LDA another form lies lower. In PBEsol and LDA its energies are single points with 20×20 k-points, which is finer than in most cases. Its own record lists a doubt.", "r²SCAN+rVV10": 0.535, "r²SCAN": 0.628, "PBEsol": 0.353, "LDA": 0.336}, {"member": "Pb₂STe (Pb and S above, Pb and Te below)", "note": "In r²SCAN+rVV10 another form lies lower. In LDA its energies are single points with 20×20 k-points, which is finer than in most cases.", "r²SCAN+rVV10": 0.282, "r²SCAN": 0.312, "PBEsol": 0.241, "LDA": 0.223}, {"member": "Si₂STe (Si and S above, Si and Te below)", "note": "In r²SCAN+rVV10, r²SCAN, PBEsol and LDA another form lies lower. In PBEsol and LDA its energies are single points with 20×20 k-points, which is finer than in most cases. Its own record lists a doubt.", "r²SCAN+rVV10": 0.627, "r²SCAN": 0.728, "PBEsol": 0.39, "LDA": 0.378}, {"member": "Sn₂STe (Sn and S above, Sn and Te below)", "note": "In LDA its energies are single points with 20×20 k-points, which is finer than in most cases. Its own record lists a doubt.", "r²SCAN+rVV10": 0.455, "r²SCAN": 0.522, "PBEsol": 0.316, "LDA": 0.302}], "agreement": {"margin": 0.01, "all methods": {"on_each_member's_sign": {"agree": 4, "disagree": 0}, "on_each_pair's_order": {"agree": 6, "disagree": 0}}, "r²SCAN against r²SCAN+rVV10": {"on_each_member's_sign": {"agree": 4, "disagree": 0}, "on_each_pair's_order": {"agree": 6, "disagree": 0}, "mean_difference": 0.0727, "mean_absolute_difference_as_percent_of_the_mean_size": 15.3, "mean_absolute_difference_in_changes_between_members_as_percent_of_their_mean_size": 21.4}, "PBEsol against r²SCAN+rVV10": {"on_each_member's_sign": {"agree": 4, "disagree": 0}, "on_each_pair's_order": {"agree": 6, "disagree": 0}, "mean_difference": -0.15, "mean_absolute_difference_as_percent_of_the_mean_size": 31.5, "mean_absolute_difference_in_changes_between_members_as_percent_of_their_mean_size": 56.6}, "LDA against r²SCAN+rVV10": {"on_each_member's_sign": {"agree": 4, "disagree": 0}, "on_each_pair's_order": {"agree": 6, "disagree": 0}, "mean_difference": -0.165, "mean_absolute_difference_as_percent_of_the_mean_size": 34.8, "mean_absolute_difference_in_changes_between_members_as_percent_of_their_mean_size": 55.2}}}, {"quantity": "the gap, in eV", "methods_and_checks": ["Plane-wave PAW DFT in VASP, for free-standing layers with static nuclei, each in its method's own structure. Any values in HSE06 or the RPA are instead single points on the r²SCAN+rVV10 structures. Each layer's type of structure is assumed, and it may never have been made in that form. The layer has two puckered planes, in a rectangular cell of 4 atoms. Its polar shift is the metals' along x (armchair), against the chalcogens that they face across the layer. The barrier is the top of the path over the polar form, with that form's lattice held. A free lattice could instead turn its polar axis by way of the form with the shift along the diagonal, which lies far lower. Polarisations, energies and gaps weren't checked against measurements. r²SCAN+rVV10's polar displacements are 21% off those measured in bulk crystals."], "members": [{"member": "Ge₂STe (Ge and S above, Ge and Te below)", "note": "In r²SCAN+rVV10, r²SCAN, PBEsol and LDA another form lies lower. In PBEsol and LDA its energies are single points with 20×20 k-points, which is finer than in most cases. Its own record lists a doubt.", "r²SCAN+rVV10": 1.158, "r²SCAN": 1.396, "PBEsol": 0.72, "PBEsol with spin–orbit coupling": 0.669, "LDA": 0.643, "HSE06": 1.401}, {"member": "Pb₂STe (Pb and S above, Pb and Te below)", "note": "In r²SCAN+rVV10 another form lies lower. In LDA its energies are single points with 20×20 k-points, which is finer than in most cases.", "r²SCAN+rVV10": 1.294, "r²SCAN": 1.371, "PBEsol": 0.949, "LDA": 0.866, "HSE06": 1.49}, {"member": "Si₂STe (Si and S above, Si and Te below)", "note": "In r²SCAN+rVV10, r²SCAN, PBEsol and LDA another form lies lower. In PBEsol and LDA its energies are single points with 20×20 k-points, which is finer than in most cases. Its own record lists a doubt.", "r²SCAN+rVV10": 0.986, "r²SCAN": 1.299, "PBEsol": 0.43, "PBEsol with spin–orbit coupling": 0.396, "LDA": 0.375, "HSE06": 1.268}, {"member": "Sn₂STe (Sn and S above, Sn and Te below)", "note": "In LDA its energies are single points with 20×20 k-points, which is finer than in most cases. Its own record lists a doubt.", "r²SCAN+rVV10": 1.059, "r²SCAN": 1.139, "PBEsol": 0.681, "PBEsol with spin–orbit coupling": 0.577, "LDA": 0.609, "HSE06": 1.232}], "agreement": {"margin": 0.02, "all methods": {"on_each_member's_sign": {"agree": 4, "disagree": 0}, "on_each_pair's_order": {"agree": 4, "disagree": 2}}, "r²SCAN against r²SCAN+rVV10": {"on_each_member's_sign": {"agree": 4, "disagree": 0}, "on_each_pair's_order": {"agree": 4, "disagree": 2}, "mean_difference": 0.177, "mean_absolute_difference_as_percent_of_the_mean_size": 15.7, "mean_absolute_difference_in_changes_between_members_as_percent_of_their_mean_size": 84.7}, "PBEsol against r²SCAN+rVV10": {"on_each_member's_sign": {"agree": 4, "disagree": 0}, "on_each_pair's_order": {"agree": 6, "disagree": 0}, "mean_difference": -0.429, "mean_absolute_difference_as_percent_of_the_mean_size": 38.2, "mean_absolute_difference_in_changes_between_members_as_percent_of_their_mean_size": 67.7}, "LDA against r²SCAN+rVV10": {"on_each_member's_sign": {"agree": 4, "disagree": 0}, "on_each_pair's_order": {"agree": 6, "disagree": 0}, "mean_difference": -0.501, "mean_absolute_difference_as_percent_of_the_mean_size": 44.6, "mean_absolute_difference_in_changes_between_members_as_percent_of_their_mean_size": 60.0}, "HSE06 against r²SCAN+rVV10": {"on_each_member's_sign": {"agree": 4, "disagree": 0}, "on_each_pair's_order": {"agree": 5, "disagree": 1}, "mean_difference": 0.224, "mean_absolute_difference_as_percent_of_the_mean_size": 19.9, "mean_absolute_difference_in_changes_between_members_as_percent_of_their_mean_size": 36.6}, "PBEsol with spin–orbit coupling against r²SCAN+rVV10": {"on_each_member's_sign": {"agree": 3, "disagree": 0}, "on_each_pair's_order": {"agree": 3, "disagree": 0}, "mean_difference": -0.52, "mean_absolute_difference_as_percent_of_the_mean_size": 48.7, "mean_absolute_difference_in_changes_between_members_as_percent_of_their_mean_size": 62.8}}}]}